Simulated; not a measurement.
{"formula": "LuVO3", "space_group": "Pnma", "property": "vacancy", "of": {"defect": "V vacancy", "charge": 0}, "method": {"name": "r²SCAN+U (U = 1 eV on V) supercell, relaxed in a fixed cell", "program": "dft"}, "notes": ["Only the neutral defect was calculated, though in a crystal with a gap a charged one may cost less.", "The remaining notes are on the crystal's structure and ground state.", "In our tests on oxides, the gap in r²SCAN with a U missed measured ones by 0.5 eV on average, and was about as often too wide as too narrow.", "r²SCAN+U can choose the wrong magnetic order, or give one to a crystal that really has none."], "structure": {"cell": {"a": 5.634, "b": 7.479, "c": 5.195}, "sites": [["Lu", "4c", 0.0737, 0.25, 0.4784], ["V", "4a", 0, 0, 0], ["O", "4c", 0.4494, 0.25, 0.6252], ["O", "8d", 0.1864, 0.5617, 0.6912]], "relaxed_in": "r²SCAN+U (U = 1 eV on V)", "starting_structure": "a calculated one from the Materials Project"}, "values": {"formation_energy_with_its_atom_put_in_its_element_eV": null, "element_as": null, "change_of_net_moment_muB": null}, "ground_state": {"method": "r²SCAN+U", "program": "dft", "energy_above_hull_meV_per_atom": 0, "magnetic_order": "ferromagnetic"}, "notes_on_the_results": {"notes": ["Its energy isn't settled. It changes how the orbitals are filled over 5.2 Å away, so the supercell has left the crystal's state. In a supercell of 80 atoms that repeats every 10.4 Å, the calculation gave 3.72 eV for the vacancy, against V's fitted energy. The cell's net moment changed by −5.00 μB. A lone vacancy's energy in this crystal may be very different, so nothing here counts as a value. A learned potential (PET-OMat) gave DFT its first guess. Three further starting structures for DFT had a new bond or two between the vacancy's anions. One of those gave the lowest form, though those anions moved apart again."]}, "run_times": {"this_property": ["The learned potential PET-OMat, relaxations of a supercell with a vacancy (79 atoms, 1 defect position): 72 s on 16 vCPUs (AMD EPYC).", "r²SCAN+U relaxation in a fixed cell, 16 runs (8 k-points, spin-polarised): from 3.6 min (79 atoms, 9 steps) to 30 min (79 atoms, 27 steps) on 16 vCPUs (AMD EPYC), summing to 3.2 h.", "r²SCAN+U single point (20 atoms, 32 k-points, spin-polarised): 23 s on 4 vCPUs (AMD EPYC).", "r²SCAN+U single point, 3 runs (spin-polarised): from 20 s (20 atoms, 108 k-points) to 4.6 min (79 atoms, 3×3×3 k-mesh) on 16 vCPUs (AMD EPYC), summing to 9.1 min.", "Together these used 54 vCPU-hours.", "Its runs, timed or not, include those on the perfect crystal, but not any shared ones behind its element's energy."]}}